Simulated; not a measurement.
{"formula": "Sr2Ca3Ag2", "space_group": "C2/m", "property": "surface energy and work function", "of": {"face": "(0 0 1)", "termination": "half a plane of Ca, with Sr at 1.77 Å beneath it as cut"}, "method": {"name": "r²SCAN on a slab", "program": "dft", "known_error": "In our r²SCAN tests, work functions were 0.2 eV too low on average and up to 0.7 (37 faces of 16 crystals), and five elements' mean surface energies within 21% of measurement; compounds' are untested."}, "notes": ["The surface stress is rough: in our test on one face of a metal, it went from 0.8 to 1.9 N/m with the mesh and the thickness.", "The cut leaves half of one plane on each side, and a face that ends in a whole plane can have very different values.", "The slab is bare and stoichiometric. A learned potential (PET-OMat) chose its cut and starting positions, from which r²SCAN relaxed it. A reconstruction may have been missed, and no other thickness was tried."], "structure": {"cell": {"a": 13.303, "b": 4.312, "c": 9.798, "beta": 115.07}, "sites": [["Sr", "4i", 0.3414, 0, 0.1994], ["Ca", "2a", 0, 0, 0], ["Ca", "4i", 0.1244, 0, 0.4332], ["Ag", "4i", 0.3401, 0, 0.7732]], "relaxed_in": "r²SCAN", "starting_structure": "a calculated one from the Alexandria database", "slab": {"atoms": 28, "thickness_A": 17.7, "surface_cell": {"a": 4.31, "b": 13.3, "gamma": 90.0}}}, "values": {"surface_energy_J_per_m2": 0.52, "work_function_eV": 2.72, "tensile_surface_stress_averaged_over_directions_N_per_m": 0.5, "outer_atoms_move_out_from_slab_middle_A": {"Ca": -0.15}}, "ground_state": {"method": "r²SCAN", "program": "dft", "energy_above_hull_meV_per_atom": 18, "magnetic_order": "none"}, "notes_on_the_results": {"notes": ["The cut breaks 7.0 Ca–Ag (3.18 Å), 7.0 Sr–Ag (4.17 Å), 7.0 Sr–Ca (4.05 Å), 7.0 Sr–Sr (4.22 Å) and 3.5 Ca–Ca (3.85 Å) bonds per nm², for the two new faces together.", "Another cut of this face gives 0.52 J/m²."]}, "run_times": {"this_property": ["The learned potential PET-OMat, first guess at the structure, which DFT may not use (7 atoms): 10 s on 4 vCPUs (AMD EPYC).", "The learned potential PET-OMat, screening and relaxations of candidate slabs, 3 runs (at most 112 atoms): from 20 s (1 face) to 2.5 min (14 faces) on 16 vCPUs (AMD EPYC), summing to 3.7 min.", "r²SCAN relaxation in a fixed cell, 6 runs (cell with vacuum): from 31 s (28 atoms, 27 k-points, 4 steps) to 64 s (42 atoms, 18 k-points, 4 steps) on 16 vCPUs, summing to 4.9 min.", "r²SCAN single point, 11 runs: from 18 s (7 atoms, 858 k-points) to 99 s (21 atoms, 78 k-points, cell with vacuum) on 16 vCPUs, summing to 10 min.", "Together these used 5.1 vCPU-hours.", "These runs were for 6 cuts of its faces together."]}}